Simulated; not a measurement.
{"formula": "Ca3AsN", "space_group": "Pnma", "property": "infrared spectrum", "method": {"name": "r²SCAN, from the harmonic vibrations at Γ and the Born charges", "program": "dft", "known_error": "In our tests of r²SCAN on 200 measured infrared and Raman lines of 41 crystals, half of the frequencies were within 1.6% and nine in ten within 7%, soft ones worst, but no intensity was compared with a measurement."}, "notes": ["By symmetry, the optical modes are 7Ag + 5B1g + 7B2g + 5B3g, seen in Raman spectra alone; 9B1u + 7B2u + 9B3u, seen in infrared spectra alone; and 8Au, seen in neither.", "Only a few kinds of bond are examined in naming a mode's motion, so it may also stretch others.", "The lines are at their harmonic, transverse frequencies. Stability away from Γ wasn't calculated. Intensities are areas, averaged over directions and for a mole of the formula as it's written. A relative one has the largest as 100, and is null where symmetry forbids the line. Brackets give the direction of the field that is absorbed. Only the main shares of the kinetic energy are given.", "The remaining notes are on the crystal's structure and ground state.", "The gap in r²SCAN is typically 20 to 30% too narrow, by our tests."], "caution": "Some of these results are doubtful; see the notes after them.", "structure": {"cell": {"a": 6.699, "b": 9.502, "c": 6.701}, "sites": [["Ca", "4c", 0.0062, 0.25, 0.0396], ["Ca", "8d", 0.2186, 0.0204, 0.7186], ["As", "4c", 0.4834, 0.25, -0.0019], ["N", "4a", 0, 0, 0]], "relaxed_in": "r²SCAN", "starting_structure": "a measured one from the Crystallography Open Database"}, "values": {"infrared_active_lines": 25, "strongest_line_cm-1": 350, "its_intensity_km_per_mol": 1201, "total_intensity_km_per_mol": 4860, "highest_polar_longitudinal_frequency_cm-1": 502, "lines": [{"frequency_cm-1": 41, "symmetry": "B2g", "relative_intensity": null, "raman_active": true, "kinetic_energy": "Ca 93%"}, {"frequency_cm-1": 47, "symmetry": "Ag", "relative_intensity": null, "raman_active": true, "kinetic_energy": "Ca 86%"}, {"frequency_cm-1": 60, "symmetry": "B1g", "relative_intensity": null, "raman_active": true, "kinetic_energy": "Ca 87%"}, {"frequency_cm-1": 64, "symmetry": "Ag", "relative_intensity": null, "raman_active": true, "kinetic_energy": "Ca 71%, As 29%"}, {"frequency_cm-1": 82, "symmetry": "Au", "relative_intensity": null, "raman_active": false, "kinetic_energy": "As 63%, Ca 35%"}, {"frequency_cm-1": 89, "symmetry": "B1u (∥ c)", "relative_intensity": 8, "raman_active": false, "kinetic_energy": "As 76%, Ca 22%"}, {"frequency_cm-1": 92, "symmetry": "B3u (∥ a)", "relative_intensity": 13, "raman_active": false, "kinetic_energy": "As 74%, Ca 25%"}, {"frequency_cm-1": 93, "symmetry": "B2g", "relative_intensity": null, "raman_active": true, "kinetic_energy": "As 92%"}, {"frequency_cm-1": 97, "symmetry": "B2u (∥ b)", "relative_intensity": 5, "raman_active": false, "kinetic_energy": "Ca 87%"}, {"frequency_cm-1": 102, "symmetry": "Au", "relative_intensity": null, "raman_active": false, "kinetic_energy": "Ca 86%"}, {"frequency_cm-1": 107, "symmetry": "Ag", "relative_intensity": null, "raman_active": true, "kinetic_energy": "As 63%, Ca 37%"}, {"frequency_cm-1": 116, "symmetry": "B3u (∥ a)", "relative_intensity": 11, "raman_active": false, "kinetic_energy": "Ca 66%, As 34%"}, {"frequency_cm-1": 123, "symmetry": "B3g", "relative_intensity": null, "raman_active": true, "kinetic_energy": "As 92%"}, {"frequency_cm-1": 128, "symmetry": "B2g", "relative_intensity": null, "raman_active": true, "kinetic_energy": "As 93%"}, {"frequency_cm-1": 128, "symmetry": "B1u (∥ c)", "relative_intensity": 13, "raman_active": false, "kinetic_energy": "Ca 55%, As 44%"}, {"frequency_cm-1": 130, "symmetry": "B2u (∥ b)", "relative_intensity": 23, "raman_active": false, "kinetic_energy": "As 53%, Ca 45%"}, {"frequency_cm-1": 131, "symmetry": "B1g", "relative_intensity": null, "raman_active": true, "kinetic_energy": "As 54%, Ca 46%"}, {"frequency_cm-1": 133, "symmetry": "Ag", "relative_intensity": null, "raman_active": true, "kinetic_energy": "As 85%"}, {"frequency_cm-1": 136, "symmetry": "B1u (∥ c)", "relative_intensity": 0, "raman_active": false, "kinetic_energy": "Ca 92%"}, {"frequency_cm-1": 143, "symmetry": "B3u (∥ a)", "relative_intensity": 2, "raman_active": false, "kinetic_energy": "Ca 60%, As 39%"}, {"frequency_cm-1": 143, "symmetry": "B1u (∥ c)", "relative_intensity": 5, "raman_active": false, "kinetic_energy": "Ca 86%"}, {"frequency_cm-1": 145, "symmetry": "Ag", "relative_intensity": null, "raman_active": true, "kinetic_energy": "Ca 92%"}, {"frequency_cm-1": 153, "symmetry": "B3g", "relative_intensity": null, "raman_active": true, "kinetic_energy": "Ca 92%"}, {"frequency_cm-1": 157, "symmetry": "Au", "relative_intensity": null, "raman_active": false, "kinetic_energy": "Ca 74%, As 25%"}, {"frequency_cm-1": 158, "symmetry": "B3u (∥ a)", "relative_intensity": 1, "raman_active": false, "kinetic_energy": "Ca 88%"}, {"frequency_cm-1": 159, "symmetry": "B2g", "relative_intensity": null, "raman_active": true, "kinetic_energy": "Ca 94%"}, {"frequency_cm-1": 166, "symmetry": "B1g", "relative_intensity": null, "raman_active": true, "kinetic_energy": "Ca 71%, As 29%"}, {"frequency_cm-1": 170, "symmetry": "B1u (∥ c)", "relative_intensity": 0, "raman_active": false, "kinetic_energy": "Ca 80%, As 20%"}, {"frequency_cm-1": 201, "symmetry": "B3u (∥ a)", "relative_intensity": 0, "raman_active": false, "kinetic_energy": "Ca 91%"}, {"frequency_cm-1": 209, "symmetry": "B1g", "relative_intensity": null, "raman_active": true, "kinetic_energy": "Ca 100%", "motion": "stretches Ca–N"}, {"frequency_cm-1": 210, "symmetry": "Ag", "relative_intensity": null, "raman_active": true, "kinetic_energy": "Ca 100%"}, {"frequency_cm-1": 210, "symmetry": "B3g", "relative_intensity": null, "raman_active": true, "kinetic_energy": "Ca 100%"}, {"frequency_cm-1": 212, "symmetry": "B2g", "relative_intensity": null, "raman_active": true, "kinetic_energy": "Ca 98%"}, {"frequency_cm-1": 217, "symmetry": "Au", "relative_intensity": null, "raman_active": false, "kinetic_energy": "Ca 87%"}, {"frequency_cm-1": 217, "symmetry": "Ag", "relative_intensity": null, "raman_active": true, "kinetic_energy": "Ca 99%"}, {"frequency_cm-1": 217, "symmetry": "B3g", "relative_intensity": null, "raman_active": true, "kinetic_energy": "Ca 99%"}, {"frequency_cm-1": 246, "symmetry": "B2u (∥ b)", "relative_intensity": 0, "raman_active": false, "kinetic_energy": "Ca 94%"}, {"frequency_cm-1": 251, "symmetry": "Au", "relative_intensity": null, "raman_active": false, "kinetic_energy": "Ca 93%"}, {"frequency_cm-1": 259, "symmetry": "B3u (∥ a)", "relative_intensity": 4, "raman_active": false, "kinetic_energy": "Ca 93%"}, {"frequency_cm-1": 261, "symmetry": "B2g", "relative_intensity": null, "raman_active": true, "kinetic_energy": "Ca 100%"}, {"frequency_cm-1": 263, "symmetry": "B2u (∥ b)", "relative_intensity": 5, "raman_active": false, "kinetic_energy": "Ca 93%"}, {"frequency_cm-1": 264, "symmetry": "B1u (∥ c)", "relative_intensity": 5, "raman_active": false, "kinetic_energy": "Ca 93%"}, {"frequency_cm-1": 286, "symmetry": "B1g", "relative_intensity": null, "raman_active": true, "kinetic_energy": "Ca 96%"}, {"frequency_cm-1": 338, "symmetry": "B2g", "relative_intensity": null, "raman_active": true, "kinetic_energy": "Ca 100%"}, {"frequency_cm-1": 349, "symmetry": "B1u (∥ c)", "relative_intensity": 98, "raman_active": false, "kinetic_energy": "N 87%", "motion": "stretches Ca–N"}, {"frequency_cm-1": 350, "symmetry": "B3u (∥ a)", "relative_intensity": 100, "raman_active": false, "kinetic_energy": "N 87%", "motion": "stretches Ca–N"}, {"frequency_cm-1": 352, "symmetry": "B2u (∥ b)", "relative_intensity": 76, "raman_active": false, "kinetic_energy": "N 87%", "motion": "stretches Ca–N"}, {"frequency_cm-1": 359, "symmetry": "Au", "relative_intensity": null, "raman_active": false, "kinetic_energy": "N 89%", "motion": "stretches Ca–N"}, {"frequency_cm-1": 362, "symmetry": "B2u (∥ b)", "relative_intensity": 26, "raman_active": false, "kinetic_energy": "N 89%", "motion": "stretches Ca–N"}, {"frequency_cm-1": 363, "symmetry": "B3g", "relative_intensity": null, "raman_active": true, "kinetic_energy": "Ca 100%", "motion": "stretches Ca–N"}, {"frequency_cm-1": 365, "symmetry": "Au", "relative_intensity": null, "raman_active": false, "kinetic_energy": "N 87%", "motion": "stretches Ca–N"}, {"frequency_cm-1": 437, "symmetry": "B1u (∥ c)", "relative_intensity": 2, "raman_active": false, "kinetic_energy": "N 98%", "motion": "stretches Ca–N"}, {"frequency_cm-1": 439, "symmetry": "B3u (∥ a)", "relative_intensity": 2, "raman_active": false, "kinetic_energy": "N 98%", "motion": "stretches Ca–N"}, {"frequency_cm-1": 451, "symmetry": "Au", "relative_intensity": null, "raman_active": false, "kinetic_energy": "N 100%", "motion": "stretches Ca–N"}, {"frequency_cm-1": 453, "symmetry": "B2u (∥ b)", "relative_intensity": 2, "raman_active": false, "kinetic_energy": "N 100%", "motion": "stretches Ca–N"}, {"frequency_cm-1": 458, "symmetry": "B1u (∥ c)", "relative_intensity": 1, "raman_active": false, "kinetic_energy": "N 100%", "motion": "stretches Ca–N"}, {"frequency_cm-1": 501, "symmetry": "B3u (∥ a)", "relative_intensity": 0, "raman_active": false, "kinetic_energy": "N 93%", "motion": "stretches Ca–N"}]}, "ground_state": {"method": "r²SCAN", "program": "dft", "energy_above_hull_meV_per_atom": 0, "magnetic_order": "none"}, "notes_on_the_results": {"notes": ["The second strongest line, at 349 cm⁻¹, is 98% as strong as the strongest, so a small error could make them change places.", "The Born charges, as means over directions and each element's atoms, are 2.34 for Ca, −3.08 for As and −3.96 for N."]}, "run_times": {"this_property": ["r²SCAN DFPT Γ-point phonons, permittivity and Born charges with their ground state (20 atoms, 72 k-points, further k-points of its own for the field's response): 3.4 min on 16 vCPUs (AMD EPYC)."]}}